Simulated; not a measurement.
{"formula": "NaSbP2S6", "space_group": "P2_1/c", "property": "orbital make-up of the electronic states", "method": {"name": "r²SCAN, with Löwdin's projections of the states", "program": "our DFT code", "known_error": "In our tests on 61 crystals, our DFT code and VASP agreed within 0.05 eV on a centre and 1 point on a share nine times in ten, but another choice of orbitals often changes a share by 10 to 60% of itself, and typically moves a centre by 0.1 eV, or by 0.3 for an early metal's d and 0.7 for a metal's p."}, "notes": ["Our DFT code projects the states on free atoms' orbitals, made orthogonal by Löwdin's method, and our own script averages over energy, so counts and shares are approximate.", "A shell's centre is the mean energy of the middle 80% of its filled states, over all its element's atoms, and its marks are the means around their 10% and 90% points. Its count includes its share of the bonds, so a formally empty shell has one too.", "Energies are from the valence-band top, and states are counted down to −17 eV. A shell may have gaps between its marks, so its centre is a mean and needn't be a level. Weight in a distant band can pull a mark far out, and the centre too.", "The shares of the highest filled and the lowest empty state are means over any states that are degenerate with them. Those within 0.3 eV can differ, since a flatter band nearby can outweigh that state.", "The rest of the states lies in shells that aren't named, such as most elements' outer s, or in no orbital, as between the atoms. Most metals' empty p shells aren't projected on, so their neighbours' counts and shares take in part of that weight.", "These states are calculated without spin–orbit coupling, which would split Sb 5p.", "The remaining notes are on the crystal's structure and ground state.", "The gap in r²SCAN is typically 20 to 30% too narrow, by our tests."], "values": {"filled_shells": {"Sb 5s": {"electrons_per_atom": 1.9, "centre_eV": -7.82, "lower_mark_eV": -11.6, "upper_mark_eV": -1.1}, "Sb 5p": {"electrons_per_atom": 2.2, "centre_eV": null, "lower_mark_eV": null, "upper_mark_eV": -1.7}, "P 3p": {"electrons_per_atom": 2.9, "centre_eV": null, "lower_mark_eV": null, "upper_mark_eV": -2.7}, "S 3p": {"electrons_per_atom": 4.6, "centre_eV": -2.32, "lower_mark_eV": -6.1, "upper_mark_eV": -0.4}}, "shares_within_0.3_eV_of_the_valence_band_top_percent": {"S 3p": 85, "Sb 5s": 7, "P 3p": 2, "Sb 5p": 2, "the rest": 4}, "shares_within_0.3_eV_of_the_conduction_band_bottom_percent": {"Sb 5p": 44, "S 3p": 29, "P 3p": 9, "Sb 5s": 1, "the rest": 17}, "shares_of_the_highest_filled_state_percent": {"S 3p": 81, "Sb 5s": 9, "P 3p": 3, "Sb 5p": 3, "the rest": 5}, "shares_of_the_lowest_empty_state_percent": {"Sb 5p": 46, "S 3p": 29, "P 3p": 8, "Sb 5s": 1, "the rest": 17}}, "structure": {"cell": {"a": 11.386, "b": 7.312, "c": 11.785, "beta": 109.06}, "sites": [["Na", "4e", 0.0949, 0.1127, 0.3805], ["Sb", "4e", 0.3639, 0.655, 0.6779], ["P", "4e", 0.252, 0.1227, 0.7024], ["P", "4e", 0.2555, 0.5993, 0.3345], ["S", "4e", 0.0776, 0.2108, 0.6334], ["S", "4e", 0.1569, 0.6942, 0.7239], ["S", "4e", 0.1858, 0.502, 0.4562], ["S", "4e", 0.3193, 0.5098, 0.0817], ["S", "4e", 0.3738, 0.192, 0.3043], ["S", "4e", 0.4345, 0.6932, 0.3907]], "relaxed_in": "r²SCAN", "starting_structure": "a calculated one from the Materials Project"}, "ground_state": {"method": "r²SCAN", "program": "our DFT code", "energy_above_hull_meV_per_atom": 0, "magnetic_order": "none"}, "notes_on_the_results": {"notes": ["Part of Sb 5p lies far down, among the s bands, which pull its lower mark down to −11.1 eV, and can pull its centre too, which comes out at −4.03 eV, so neither is given as a value.", "Part of P 3p lies far down, among the s bands, which pull its lower mark down to −13.2 eV, and can pull its centre too, which comes out at −7.06 eV, so neither is given as a value."]}, "run_times": {"this_property": ["Our DFT code, r²SCAN single point with density of states (40 atoms, 36 k-points, 240-point k-mesh for the density of states): 2.2 min on 16 vCPUs (AMD EPYC)."]}}